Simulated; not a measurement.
{"formula": "CuVO3", "space_group": "R-3", "property": "point defect", "of": {"defect": "F on O's site"}, "method": {"name": "HSE06 supercell at one k-point, with the atoms held where r²SCAN left them after a search in PBEsol, and corrected for its size", "program": "VASP 6.6.1, with our DFT code for the band gap and the permittivities, and pydefect 0.10.1 for the correction", "known_error": "Twenty donors' levels were 0.13 eV from measured ones on average, but the eight deeper than 0.1 eV were 0.3 off and the worst 1.2."}, "notes": ["Charges from +1 to −1 were calculated, in a supercell of 80 atoms whose images lie 9.9 Å apart. There, at one mean-value k-point, away from Γ, VASP relaxed nine defect structures with PBEsol, and then, with r²SCAN, the best at each charge that the defect held. A relaxation stops, often at its first step in the second functional, once it is predicted to gain under 4 meV more in the first or 8 meV in the second, and that gain is counted. One that runs out of steps may have up to 50 meV left. The size correction (after Kumagai and Oba) uses a static permittivity of 17 to 46 by axis.", "Only the nearest neighbours are listed, so longer bonds may be left out.", "The remaining notes are on the crystal's structure and ground state.", "r²SCAN puts Cu's and Ag's filled d levels too high, so such a compound's gap is typically 0.8 to 1.5 eV too narrow, and can close."], "caution": "Some of these results are doubtful; see the notes after them.", "structure": {"cell": {"a": 4.929, "c": 14.059}, "sites": [["Cu", "6c", 0, 0, 0.1415], ["V", "6c", 0, 0, 0.3552], ["O", "18f", 0.0078, 0.37, 0.9237]], "relaxed_in": "r²SCAN", "starting_structure": "a calculated one from the Materials Project"}, "values": {"host_band_gap_eV": 1.45, "stable_charges": [1, 0], "further_charges_may_be_stable": true, "transition_levels": [{"charges": "+1/0", "above_valence_band_eV": 0.46, "below_conduction_band_eV": 0.99}]}, "ground_state": {"method": "r²SCAN", "program": "our DFT code", "energy_above_hull_meV_per_atom": 0, "magnetic_order": "none"}, "notes_on_the_results": {"notes": ["VASP then ran HSE06 on two of the defect's structures and on the perfect cell, with the atoms held. Those are the states that were stable in r²SCAN or might become so, and the hybrid hasn't tested any other charge. The valence-band top is the perfect cell's highest level, moved by r²SCAN's step from its k-point to the true top, and the gap of 1.5 eV is HSE06's by our DFT code.", "As the Fermi level rises through the gap, the defect's charge goes from +1 to 0. (+1/0) lies 0.46 eV above the valence-band top and 0.99 eV below the conduction-band bottom. No negative state was found to be stable in the gap (but no starting structure put a second electron into the first one's distortion).", "Counting from the valence-band top, the study from r²SCAN's energies, in the same gap, has (+1/0) at 1.20 eV. That study's energy at a charge of 0 isn't plain r²SCAN's, whose self-interaction tends to spread a carrier. The trapped electron's energy is taken from its orbital, as calculated in the same structure without that carrier. Not all of that study's levels are settled.", "At a charge of +1, it has 2 V at 1.98 to 2.18 Å and 2 Cu at 2.18 to 2.40 Å, where O had 2 V at 1.77 to 2.07 Å and 2 Cu at 2.02 to 2.24 Å. At a charge of 0, with one unpaired electron and 46% of the atoms' spin on one V, it has 2 V at 2.01 to 2.15 Å and 2 Cu at 2.19 to 2.37 Å, where O had 2 V at 1.77 to 2.07 Å and 2 Cu at 2.02 to 2.24 Å.", "At a charge of 0, HSE06 leaves a force of 1.6 eV/Å, net of any in the perfect cell, on an atom, so that state might gain up to some tenths of an eV by relaxing.", "At a charge of −1 the extra electrons spread widely from each of the search's usual starting structures that settled in PBEsol, whose conduction band lies too low. So four distorted starting structures were relaxed again at a k-point where that band lies 0.07 eV higher. None gave a settled structure with those electrons localised in the gap. A DX centre isn't ruled out."]}, "run_times": {"this_property": ["Our DFT code, r²SCAN single point (10 atoms, 98 k-points): 5 s on 4 vCPUs (AMD EPYC).", "Our DFT code, HSE06 single point with band energies (10 atoms, 196 k-points, bands at 6 k-points): 85 s on 16 vCPUs (AMD EPYC).", "Our DFT code, r²SCAN single point with band energies (10 atoms, 200 k-points, bands at 4 k-points): 5 s on 4 vCPUs (AMD EPYC).", "Our DFT code, r²SCAN DFPT Γ-point phonons, permittivity and Born charges with their ground state (10 atoms, 432 k-points, further k-points of its own for the field's response): 3.4 min on 4 vCPUs (Intel Xeon Platinum 8259CL).", "pydefect, finite-size charge corrections, 16 runs: 2 to 4 s each on 4 vCPUs, summing to 48 s.", "Its runs, timed or not, include those on the perfect crystal, and the semilocal search for the defect's structures."]}}